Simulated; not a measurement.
{"fragment": "SiH2Cl2", "formula": "SiH2Cl2", "covered_by": "iPr-dad*, 1 in the cell, or 0.6 a nm²", "abbreviations": {"iPr-dad": "1,4-diisopropyl-1,4-diazabutadiene, C8H16N2"}, "face": "CoSi(100)", "about": "Part of a network of reactions for the thermal atomic layer deposition of CoSi on itself. The slab was cut from the crystal at rev-vdW-DF2's lattice (a = 4.419 Å), and is 7.5 Å thick, with its lowest 50% of atoms held and Co and Si outermost. In rev-vdW-DF2 it had the lowest surface energy, by only 1 to 3%, of 29 endings of 6 low-index faces that aren't polar, each in its smallest cell, at chemical potentials midway between those of the film's equilibria with its two neighbouring solids. In rev-vdW-DF2's tests of this slab with Cl, CO and an adatom, a finer k-mesh than the energies' moved an energy of adsorption by up to 0.008 eV (0.5%), a wider cell (where the site was the same) by 0.005 eV (0.3%), and more held layers by 0.01 eV (0.7%), where the percentages are of those energies' mean size. The clean slab has no moment in rev-vdW-DF2, but r²SCAN+rVV10 has a magnetic state that is 20 meV an atom lower, which isn't used.", "method": "Plane-wave PAW DFT in our DFT code. rev-vdW-DF2 made the structures and vibrations, from starts that learned potentials proposed, and r²SCAN+rVV10, optB88-vdW and RPBE are single points on those structures. optB88-vdW is close kin to rev-vdW-DF2, so their agreement shows little. RPBE has no dispersion, so it binds large fragments too weakly, to the slab and to each other. A star marks what is adsorbed. Energies are electronic, with no zero-point energy unless they say so. PET-MAD ran with D3 dispersion. The slab is Co64Si64, with its lowest 64 atoms held, in a cell of 1.56 nm² by 25 Å, with a dipole correction. Its k-mesh is 2×2 shifted for structures and 2×2 shifted for energies, which are extrapolated from a Gaussian smearing of 0.2 eV. Each energy had a search for lower electronic states. rev-vdW-DF2's also tested for a magnet, and the other methods have spin only where it found one. In a bond or a structure the slab's atoms are marked (s) and the layer's (l), and z is from the slab's highest atom under the layer alone. Atoms count as bonded within 1.22 times the sum of their covalent radii plus 0.1 Å, and hollows of different stacking aren't told apart. Wavenumbers are with the slab held still, so by the reduced mass the stretch of a bond to one of its atoms is too low, by up to about half where that atom is much the lighter. The layer is held still too, so the stretch of a heavy atom's bond to one of its light atoms can be several times too low. The layer's copies are spectators, and whatever the equation names is added to them. Every structure has that same count, which stay whole on the slab but are arranged anew, and its energy is taken against the layer alone, as its own search arranged it, which needn't be the lowest way. What is added can squeeze the spectators into the rest of a small cell, which can cost more than on a wide face at this coverage. Only a metal atom that is added, bare or in a complex, may bond to spectators, and not if one of its ligands is their like. Any other bond to one counts as another species, and so as another step. Whether such a layer would form, or last at a process's temperature, isn't tested here.", "the_layer_alone_in_rev-vdW-DF2": {"copies_by_their_bonds": {"C to 1 Co; C to 1 Co and 1 Si; N to 1 Co and 1 Si; N to 1 Si": 1}}, "known_errors": ["Against 9 binding energies of H, O and small molecules on Ru, Rh and Ir, derived from measurements, the mean absolute error was 0.33 eV (29% of the mean size) in rev-vdW-DF2, 0.49 (43%) in r²SCAN+rVV10, 0.33 (29%) in optB88-vdW and 0.29 (25%) in RPBE. In rev-vdW-DF2, all of them were too strong. RPBE's error is mostly that of NH₃ and two alkanes, which it binds too weakly or not at all. In rev-vdW-DF2, 7 differences between them of over 0.2 eV (0.61 on average) were 25% off, and 100% had the right sign. So rev-vdW-DF2 missed our pass mark (0.2 eV and 25%, with differences under 50% off and 85% right in sign). Trends between faces are barely tested. No measured case had a halogen, a precursor or a large ligand, or was on Mo or a compound.", "That check is of clean faces. Among spectators only two values were checked, water's binding among O on Ru and CO's barrier to burning among O on Rh (with 0.44 of a layer, against the measured 0.5), and the mean absolute error was 0.18 eV (20% of the mean size) in rev-vdW-DF2, 0.33 (37%) in r²SCAN+rVV10, 0.18 (21%) in optB88-vdW and 0.27 (30%) in RPBE. These are too few for a pass.", "A lower arrangement may exist. A fragment that is no step's reactant has seldom had such a start.", "Of 161 random states and tops on covered faces, a search twice as long from another seed found one lower by over 0.1 eV for 29 (18%), by 1.12 eV at most, and only a higher one for 25. It found one for 1 of the 2 that had none.", "In 14 random cases with no spin in the narrower cells, VASP's r²SCAN+rVV10 gave the saddles' heights over their two ends within 0.008 eV of this program's on average (1.0% of their mean size), and 0.04 eV at worst."], "search": "The learned potential PET-MAD relaxed 56 starts, and then 32 changes to the lowest. The starts brought the free molecule down onto the layer or into a hole in it, or took its poses from the clean face, so a lower form may lie behind a barrier. Some were set aside, as it broke up (3 starts). Another learned potential relaxed the lowest again. DFT relaxed 6 of the proposed structures. The given state is from one that was taken from the path of a step.", "reaction": "SiH2Cl2(g) → SiH2Cl2*", "its_energy_eV": {"covered": {"rev-vdW-DF2": -1.93, "r²SCAN+rVV10": -2.12, "optB88-vdW": -1.9, "RPBE": -0.86, "range": "1.26 eV, 74% of their mean size (0.22 eV without RPBE)", "signs": "agree"}}, "entrance": "PET-MAD pressed the molecule through the layer onto the slab and lifted it off in several ways, and DFT relaxed only the highest point of the lowest one or two, with the height of its centre held and springs that keep its bonds from stretching far, which can raise it. A point whose layer then moved by over 0.8 Å is passed over, so the easiest way in may be lower. It lay 5.6 Å from the slab, and at -0.05 eV against the free molecule in rev-vdW-DF2. So no clear barrier over the gas was seen, but the potential may hide one further in. The layer moved by up to 0.3 Å in that relaxation, so a point further in may lie higher.", "in_rev-vdW-DF2": {"bonded": "Si to 1 Co; H to 1 Co; Cl to 1 Co", "bonds_to_the_slab_Å": {"Si2–Co(s)": [2.2], "H3–Co(s)": [1.53], "Cl5–Co(s)": [2.35]}, "own_bonds_Å": {"Cl1–Si2": 2.12, "Si2–H3": 1.89, "Si2–H4": 1.5, "Si2–Cl5": 2.29}, "bader_charge_e": -0.32, "bader_charges_e": {"Cl1": -0.75, "Si2": 1.98, "H3": -0.26, "H4": -0.64, "Cl5": -0.66}, "work_function_eV": {"the_layer_alone": 3.91, "with_it": 4.27}, "moment_of_the_cell_μB": {"the_layer_alone": 0.19, "with_it": 0.23}, "wavenumbers_cm-1": "43 65 92 138 178 196 280 327 462 509 661 759 782 1802 2115", "to_the_nearest_spectators_Å": ["Cl1–H(l) 3.17"], "structure_Å": "Cl1 0.00 0.00 3.34; Si2 -1.38 0.99 2.07; H3 -0.16 2.28 1.44; H4 -2.08 1.90 3.02; Cl5 -3.01 -0.61 2.15; Co(s) -0.67 1.71 0.12; Co(s) -3.72 -1.28 0.00; H(l) 2.88 -0.72 2.23"}, "notes": ["So that value says nothing of the layer's effect, and isn't given."], "doubts": ["Some of these results are doubtful; see the notes after them."], "notes_on_the_results": {"doubts": ["SiH2Cl2* has a moment, but r²SCAN+rVV10 would make the whole slab a magnet. So that method ran without spin, and its energy includes rev-vdW-DF2's change with spin, of -0.00 eV.", "In rev-vdW-DF2 2 of 6 starts of SiH2Cl2* didn't stay as they were. The lowest of those became SiHCl2* + H*, 0.31 eV above the given state, which may be short-lived.", "The layer alone has a moment, but r²SCAN+rVV10 would make the whole slab a magnet. So that method ran without spin, and its energy includes rev-vdW-DF2's change with spin, of -0.00 eV."]}, "run_times": ["a search for a fragment's layers with the learned potential PET-MAD (284 atoms): 8,229 s on 16 vCPUs (AMD EPYC).", "anneals by molecular dynamics, and relaxations with a learned potential, and not DFT (154 atoms): 117 s on one shared H100.", "relaxations with a learned potential, and not DFT, 2 runs (154 to 159 atoms): 2 to 3 s each on one shared H100.", "rev-vdW-DF2 relaxation of a slab in our DFT code, 11 runs (154 to 159 atoms): 95 to 1,675 s each on 16 vCPUs (AMD EPYC, Intel Xeon).", "rev-vdW-DF2 single point on a slab in our DFT code, with a search for lower electronic states, 8 runs (154 to 159 atoms): 64 to 3,207 s each on 16 vCPUs (AMD EPYC, Intel Xeon).", "a search for a fragment's poses with the learned potential PET-MAD (133 atoms): 1,184 s on 16 vCPUs (AMD EPYC).", "a search for a fragment's poses among spectators with the learned potential PET-MAD (159 atoms): 1,270 s on 16 vCPUs (Intel Xeon).", "r²SCAN+rVV10 single point on a slab in our DFT code, with a search for lower electronic states, 4 runs (154 to 159 atoms): 279 to 410 s each on 16 vCPUs (AMD EPYC, Intel Xeon).", "optB88-vdW single point on a slab in our DFT code, with a search for lower electronic states, 4 runs (154 to 159 atoms): 956 to 2,117 s each on 16 vCPUs (AMD EPYC, Intel Xeon).", "RPBE single point on a slab in our DFT code, with a search for lower electronic states, 4 runs (154 to 159 atoms): 1,480 to 3,085 s each on 16 vCPUs (AMD EPYC, Intel Xeon).", "rev-vdW-DF2 force constants of an adsorbate by finite differences in our DFT code (159 atoms): 734 s on 16 vCPUs (AMD EPYC).", "rev-vdW-DF2 relaxation with a molecule's height held in our DFT code, with the learned potential PET-MAD choosing the steps, 2 runs (159 atoms): 135 to 232 s each on 16 vCPUs (AMD EPYC, Intel Xeon)."]}